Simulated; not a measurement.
{"material": "amorphous Zn₃₉In₃₇Hf₂₄ oxide", "family": "amorphous oxide semiconductors", "design": {"base": "In", "second": "Zn", "second_percent": 39, "third": "Hf", "third_percent": 24, "fourth": null, "fourth_percent": 0}, "nominal_atomic_percent": {"Hf": 9.9, "In": 15.26, "O": 58.76, "Zn": 16.08}, "method": "The learned potential PET-MAD-S 1.6 cooled 6 melts of about 102 atoms (starting temperature 3800 to 4400 K) at 83 to 270 K/ps, with its pressure corrected to DFT's, to 45% of their starting temperature, and then to 300 K in a few ps. r²SCAN+rVV10 then relaxed each glass's atoms and volume at 0 K. Springs kept the hot anions from pairing. So fast a quench leaves more disorder than a real glass has, and the composition may really crystallise or unmix. VASP then calculated the cells in r²SCAN+rVV10 at one k-point, without spin. A cell counts as relaxed if no force is over 0.15 eV/Å. A learned potential proposes how the ions follow a strain or a field, and directions in which it slides are pinned. That can leave one cell's modulus a fifth too high. The moduli are Voigt's averages, an upper bound. Neighbours are counted within 1.32 times the cation's usual distance to its three nearest anions, and their means are over the cations. The mean bond length averages each kind of bond's median. The formation energy is from the elements' crystals and molecules, whose runs had their own cutoff and k-meshes, with no correction. The electrons' responses are plain r²SCAN's. ε∞ is from our DFT code, by perturbation theory on a 3×3×3 mesh, with the cells as VASP had relaxed them. The ions' part of κ is VASP's, with Born charges from a finite field at one k-point. The spectrum is VASP's, of independent electrons on a 3×3×3 mesh, with the empty bands raised by HSE06's shift. Tauc's line is fitted where α is 30,000 to 200,000 per cm, and no gap is given where it ends well below the cells' lowest transitions. The index is at 633 nm, from our DFT code's ε∞, with that spectrum's dispersion.", "check_against_measurements": {"summary": "Against measurements on dense films and bulk glasses of oxides and oxynitrides, this method's mean error, and its root-mean-square error in a change, were: density 1% low and 5% (45 cases); Young's modulus 18% low and 21% (29 cases); index 1% high and 3% (34 cases); dielectric constant κ 3% low and 37% (76 cases); Tauc gap 13% low and 23% (31 cases, and 1 with no value). Over amorphous materials of all sorts, they were 1% high and 2% for 50 bond lengths, and 1% high and 13% for 53 coordination numbers. No formation energy or thermal conductivity was compared. Those cases had ε∞ from VASP's finite field at one k-point, so the index and κ with our DFT code's ε∞ haven't been compared with measurements.", "properties": {"density": {"bar": "met", "least_change_taken_as_resolved": "12%"}, "Young's modulus": {"bar": "missed, with an error in a change of 21% (23% among films), against a bar of 11% and 64% for predicting no change", "least_change_taken_as_resolved": "26%"}, "refractive index": {"bar": "missed, with an error in a change of 4.1% among films, against a bar of 3.5% and 19% for predicting no change", "least_change_taken_as_resolved": "7%"}, "dielectric constant κ": {"bar": "missed, with an error in a change of 37% (45% among films), against a bar of 15% and 90% for predicting no change", "least_change_taken_as_resolved": "57%"}, "mean bond length": {"bar": "missed, with an error in a change of 2.7% among films, against a bar of 2% and 22% for predicting no change", "least_change_taken_as_resolved": "4%"}, "mean coordination number": {"bar": "missed, with an error in a change of 13% (15% among films), against a bar of 10% and 69% for predicting no change", "least_change_taken_as_resolved": "17%"}}}, "density_g_per_cm3": {"mean": 7.182, "standard_error": 0.038, "cells": 6}, "youngs_modulus_gpa": {"mean": 112.215, "standard_error": 3.048, "cells": 6}, "refractive_index": {"mean": 2.114, "standard_error": 0.011, "cells": 4}, "static_dielectric_constant": {"mean": 16.477, "standard_error": 0.228, "cells": 4}, "mean_coordination": {"mean": 5.222, "standard_error": 0.023, "cells": 6}, "mean_bond_length_angstrom": {"mean": 2.089, "standard_error": 0.002, "cells": 6}, "formation_energy_ev_per_atom": {"mean": -2.251, "standard_error": 0.007, "cells": 6}, "reuss_lower_bound_on_youngs_modulus_gpa": 102.615, "neighbours": {"Hf": {"O": {"number": 6.083, "median_distance_angstrom": 2.092}}, "In": {"O": {"number": 5.606, "median_distance_angstrom": 2.162}}, "O": {"Hf": {"number": 1.017, "median_distance_angstrom": 2.092}, "In": {"number": 1.468, "median_distance_angstrom": 2.162}, "Zn": {"number": 1.181, "median_distance_angstrom": 1.996}}, "Zn": {"O": {"number": 4.327, "median_distance_angstrom": 1.996}}}, "notes_on_the_results": {"remarks": ["2 of the 6 melts showed Bragg peaks at first, and ended amorphous only when cooled again, faster.", "HSE06's highest filled and lowest empty levels at Γ, which may be a defect's, lie 3.06, 3.01, 2.94, 2.84 eV apart in the cells. It puts the six levels on each side of the gap 1.16 eV further apart, on average, than r²SCAN does.", "No Tauc gap is given, since the fitted line ends below the cells' lowest transitions.", "The cells' own indices are 2.104, 2.089, 2.131, 2.133, and those cells' mean density is 7.172 g/cm³."]}, "run_times": ["r²SCAN response to a field in our DFT code, 4 runs (97 to 104 atoms): 34 to 41 s each on one H100."]}